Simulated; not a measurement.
{"formula": "Ti2MoIr", "space_group": "Fm-3m", "property": "optical response and colour of a metal", "method": {"name": "r²SCAN", "program": "dft", "known_error": "In our tests on 21 metals, its reflectance near 633 nm missed the measured one by 4 percentage points in the median, but by 19 to 28 in copper, TiN and AuAl₂, and in an earlier test by 38 in VN."}, "notes": ["The spectrum is that of independent particles, without local fields or spin–orbit coupling. The free electrons' damping isn't calculated, but taken as 0.1 eV. The transitions between bands are smeared by 0.1 eV, and their lifetimes, which would smooth peaks and dips, are left out.", "A reflectance is a flat surface's at normal incidence, and the colour is that of its mirror reflection in daylight. They and ε are means over polarisations. The film is free-standing and has that mean ε, and the sunlight is AM1.5G. The sphere is far smaller than the wavelength, and a value for a range is a mean over photon energy. The dip is the lowest clear local minimum from 390 to 750 nm, and its place is only rough.", "The lowest plasmon is taken as the first energy at which ε₁ rises through zero with an ε₂ under 2, or under 5 if that zero is sharp. The strongest peak of energy loss can lie far higher. Over 8 eV ε₁ often grazes zero, so the plasmon can be many eV wide, and another zero could have counted. Its energy hasn't been tested against measurement."], "values": {"unscreened_plasma_energy_of_free_electrons_eV": 5.73, "lowest_plasmon_eV": 13.49, "interband_onset_eV": null, "reflectance_percent": {"450 nm": 57, "550 nm": 59, "633 nm": 62, "650 nm": 60}, "permittivity_at_633_nm": {"ε1": 8.1, "ε2": 40}, "dip_in_reflectance": {"wavelength_nm": 460, "reflectance_percent": 57}, "interband_ε2": {"0.5 eV": 44, "0.75 eV": 54, "1 eV": 22, "1.25 eV": 16, "1.5 eV": 25, "2 eV": 38, "3 eV": 26, "5 eV": 13}, "colour_CIELAB": {"L*": 81, "a*": 1, "b*": 2, "C*": 3}, "sunlight_absorbed_by_an_opaque_piece_percent": 39, "daylight_through_a_10_nm_film_percent": 13, "absorption_of_a_small_sphere_in_water_um2_per_um3": {"400 to 700 nm": 8.6, "700 to 1350 nm": 4.6}, "mean_interband_ε2_from_800_to_2500_nm": 31}, "structure": {"cell": {"a": 6.22}, "sites": [["Ti", "8c", 0.25, 0.25, 0.25], ["Mo", "4a", 0, 0, 0], ["Ir", "4b", 0.5, 0.5, 0.5]], "relaxed_in": "r²SCAN", "starting_structure": "a calculated one from the Materials Project"}, "ground_state": {"method": "r²SCAN", "program": "dft", "energy_above_hull_meV_per_atom": 0, "magnetic_order": "none"}, "notes_on_the_results": {"notes": ["The mean ε₁ first rises through zero at 1.21 eV, but with an ε₂ of 18 that is too damped to count as a plasmon. The lowest zero that is sharp, or has little loss, is the plasmon at 13.49 eV.", "Up to 8 eV, the mean ε₂ of the transitions between bands has local peaks of 52 at 0.7 eV and 39 at 2.0 eV. It is already over 1 at 0.3 eV, the lowest energy that is looked at, so no onset is given. A clear window, in which it stays under 1 just above the plasmon, is looked for only where the plasmon lies under 5 eV.", "Between 0.5 and 5 eV, a small sphere of it in water absorbs with its most prominent peak at 1.20 eV, where its cross-section for each volume is 7.1 μm² per μm³ and ε is −1.2 + 18i. By 5 eV that cross-section has risen further, to 41. The sphere's plasmon needs ε₁ near −3.5 and a small ε₂."]}, "run_times": {"this_property": ["r²SCAN single point with independent-particle optics (4 atoms, 1,024 k-points, 40 empty bands, k·p interpolation between the k-points): 2.2 min on 4 vCPUs (Intel Xeon)."]}}